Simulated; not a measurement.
{"fragment": "SiCl4", "formula": "SiCl4", "covered_by": "N(CH3)2*, 5 in the cell, or 4.0 a nm²", "face": "tetragonal MoSi₂(112)", "about": "Part of a network of reactions for the thermal atomic layer deposition of MoSi2 on itself. The slab was cut from the crystal at rev-vdW-DF2's lattice (a = 3.215, c = 7.867 Å), and is 8.3 Å thick, with its lowest 57% of atoms held and Si outermost. In rev-vdW-DF2 it had the lowest surface energy of 19 endings of 9 low-index faces that aren't polar, each in its smallest cell, at chemical potentials midway between those of the film's equilibria with its two neighbouring solids. In rev-vdW-DF2's tests of this slab with Cl, CO and an adatom, a finer k-mesh than the energies' moved an energy of adsorption by up to 0.02 eV (1.8%), a wider cell (where the site was the same) by 0.03 eV (2.3%), and more held layers by 0.09 eV (7.4%), where the percentages are of those energies' mean size. Its outer atoms shift off their symmetric places, in patterns that lie within 0.02 eV a cell of one another. The film is taken to be this form of the crystal, though it may grow in another, or be amorphous.", "method": "Plane-wave PAW DFT in our DFT code. rev-vdW-DF2 made the structures and vibrations, from starts that learned potentials proposed, and r²SCAN+rVV10, optB88-vdW and RPBE are single points on those structures. optB88-vdW is close kin to rev-vdW-DF2, so their agreement shows little. RPBE has no dispersion, so it binds large fragments too weakly, to the slab and to each other. A star marks what is adsorbed. Energies are electronic, with no zero-point energy unless they say so. PET-MAD ran with D3 dispersion. The slab is Mo24Si60, with its lowest 48 atoms held, in a cell of 1.24 nm² by 30 Å, with a dipole correction. Its k-mesh is 2×2 shifted for structures and 3×3 for energies, which are extrapolated from a Gaussian smearing of 0.2 eV. Each energy had a search for lower electronic states. rev-vdW-DF2's also tested for a magnet, and the other methods have spin only where it found one. In a bond or a structure the slab's atoms are marked (s) and the layer's (l), and z is from the slab's highest atom under the layer alone. Atoms count as bonded within 1.22 times the sum of their covalent radii plus 0.1 Å, and hollows of different stacking aren't told apart. Wavenumbers are with the slab held still, so by the reduced mass the stretch of a bond to one of its atoms is too low, by up to about half where that atom is much the lighter. The layer is held still too, so the stretch of a heavy atom's bond to one of its light atoms can be several times too low. The layer's copies are spectators, and whatever the equation names is added to them. Every structure has that same count, which stay whole on the slab but are arranged anew, and its energy is taken against the layer alone, as its own search arranged it, which needn't be the lowest way. What is added can squeeze the spectators into the rest of a small cell, which can cost more than on a wide face at this coverage. Only a metal atom that is added, bare or in a complex, may bond to spectators, and not if one of its ligands is their like. Any other bond to one counts as another species, and so as another step. Whether such a layer would form, or last at a process's temperature, isn't tested here.", "the_layer_alone_in_rev-vdW-DF2": {"copies_by_their_bonds": {"N to 1 Si": 5}}, "known_errors": ["Against 9 binding energies of H, O and small molecules on Ru, Rh and Ir, derived from measurements, the mean absolute error was 0.33 eV (29% of the mean size) in rev-vdW-DF2, 0.49 (43%) in r²SCAN+rVV10, 0.33 (29%) in optB88-vdW and 0.29 (25%) in RPBE. In rev-vdW-DF2, all of them were too strong. RPBE's error is mostly that of NH₃ and two alkanes, which it binds too weakly or not at all. In rev-vdW-DF2, 7 differences between them of over 0.2 eV (0.61 on average) were 25% off, and 100% had the right sign. So rev-vdW-DF2 missed our pass mark (0.2 eV and 25%, with differences under 50% off and 85% right in sign). Trends between faces are barely tested. No measured case had a halogen, a precursor or a large ligand, or was on Mo or a compound.", "That check is of clean faces. Among spectators only two values were checked, water's binding among O on Ru and CO's barrier to burning among O on Rh (with 0.44 of a layer, against the measured 0.5), and the mean absolute error was 0.18 eV (20% of the mean size) in rev-vdW-DF2, 0.33 (37%) in r²SCAN+rVV10, 0.18 (21%) in optB88-vdW and 0.27 (30%) in RPBE. These are too few for a pass.", "A lower arrangement may exist. A fragment that is no step's reactant has seldom had such a start.", "Of 161 random states and tops on covered faces, a search twice as long from another seed found one lower by over 0.1 eV for 29 (18%), by 1.12 eV at most, and only a higher one for 25. It found one for 1 of the 2 that had none.", "In 14 random cases with no spin in the narrower cells, VASP's r²SCAN+rVV10 gave the saddles' heights over their two ends within 0.008 eV of this program's on average (1.0% of their mean size), and 0.04 eV at worst."], "search": "The learned potential PET-MAD relaxed 56 starts, and then 32 changes to the lowest. The starts brought the free molecule down onto the layer or into a hole in it, or took its poses from the clean face, so a lower form may lie behind a barrier. Another learned potential relaxed the lowest again. DFT relaxed 5 of the proposed structures.", "reaction": "SiCl4(g) → SiCl4*", "its_energy_eV": {"covered": {"rev-vdW-DF2": -0.37, "r²SCAN+rVV10": -0.42, "optB88-vdW": -0.53, "RPBE": 0.31, "range": "0.84 eV, 206% of their mean size (0.16 eV without RPBE)", "signs": "differ, but only by RPBE's"}, "clean": {"rev-vdW-DF2": -0.41, "r²SCAN+rVV10": -0.42, "optB88-vdW": -0.52, "RPBE": 0.23}}, "rise_from_the_clean_face_eV": {"rev-vdW-DF2": 0.04, "r²SCAN+rVV10": 0.01, "optB88-vdW": -0.01, "RPBE": 0.08, "range": "0.09 eV, of values near zero (0.05 eV without RPBE)", "signs": "too near zero to tell"}, "in_rev-vdW-DF2": {"bonded": "it lies clear of the slab", "bonded_on_the_clean_face": "no bond to the slab", "bonds_to_the_slab_Å": "none, and the nearest contact is 3.92 Å", "own_bonds_Å": {"Cl1–Si2": 2.04, "Si2–Cl3": 2.04, "Si2–Cl4": 2.04, "Si2–Cl5": 2.04}, "bader_charge_e": -0.01, "bader_charges_e": {"Cl1": -0.72, "Si2": 2.87, "Cl3": -0.72, "Cl4": -0.72, "Cl5": -0.72}, "work_function_eV": {"the_layer_alone": 3.76, "with_it": 3.79}, "wavenumbers_cm-1": "14 18 28 30 38 55 140 143 206 208 208 395 583 584 591", "to_the_nearest_spectators_Å": ["Cl4–H(l) 2.86", "Cl4–H(l) 3.10", "Cl5–H(l) 3.33"], "structure_Å": "Cl1 0.00 0.00 5.66; Si2 -0.65 -1.92 5.42; Cl3 0.01 -3.05 6.98; Cl4 0.09 -2.67 3.68; Cl5 -2.68 -1.94 5.37; H(l) 1.18 -5.23 3.01; H(l) -1.85 -0.75 2.21; H(l) -5.06 -2.95 3.25"}, "run_times": ["a search for a fragment's layers with the learned potential PET-MAD (165 atoms): 3,953 s on 16 vCPUs (AMD EPYC).", "anneals by molecular dynamics, and relaxations with a learned potential, and not DFT (129 atoms): 100 s on one shared H100.", "relaxations with a learned potential, and not DFT, 2 runs (129 to 134 atoms): 2 s each on one shared H100.", "rev-vdW-DF2 relaxation of a slab in our DFT code, 9 runs (129 to 134 atoms): 160 to 514 s each on 16 vCPUs (AMD EPYC, Intel Xeon).", "rev-vdW-DF2 single point on a slab in our DFT code, with a search for lower electronic states, 4 runs (129 to 134 atoms): 21 to 335 s each on 16 vCPUs (AMD EPYC).", "a search for a fragment's poses with the learned potential PET-MAD (89 atoms): 481 s on 16 vCPUs (AMD EPYC).", "a search for a fragment's poses among spectators with the learned potential PET-MAD (134 atoms): 577 s on 16 vCPUs (AMD EPYC).", "r²SCAN+rVV10 single point on a slab in our DFT code, with a search for lower electronic states, 2 runs (129 to 134 atoms): 185 to 206 s each on 16 vCPUs (AMD EPYC, Intel Xeon).", "optB88-vdW single point on a slab in our DFT code, with a search for lower electronic states, 2 runs (129 to 134 atoms): 55 to 72 s each on 16 vCPUs (AMD EPYC).", "RPBE single point on a slab in our DFT code, with a search for lower electronic states, 2 runs (129 to 134 atoms): 48 to 71 s each on 16 vCPUs (AMD EPYC, Intel Xeon).", "rev-vdW-DF2 force constants of an adsorbate by finite differences in our DFT code (134 atoms): 840 s on 16 vCPUs (AMD EPYC)."]}